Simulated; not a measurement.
{"formula": "BaHgGeSe4", "space_group": "Ama2", "property": "Bader charges", "method": {"name": "r²SCAN+rVV10, with Bader's analysis of the density", "program": "our DFT code", "known_error": "In our tests on over 100 crystals, our DFT code's and VASP's mean charges of an element differed by 0.01 e in the median, and by about 0.3 e at most, in perchlorates, where our DFT code's match a calculation with all the electrons."}, "notes": ["Sites are numbered by element in the order of the structure's list, and are given only where an element's atoms differ by 0.05 e or more.", "A Bader charge is not an oxidation state: in a salt it's usually smaller, and in an alloy it also counts how the atoms share the space.", "Our own script averages the atoms' charges, and gives any maximum of the density on a bond between two like atoms of a non-metal or metalloid to those atoms.", "The values leave out spin–orbit coupling.", "The remaining notes are on the crystal's structure and ground state.", "The gap in r²SCAN+rVV10 is typically 20 to 30% too narrow, by our tests."], "structure": {"cell": {"a": 11.247, "b": 11.048, "c": 6.732}, "sites": [["Ba", "4a", 0, 0, 0], ["Hg", "4b", 0.25, 0.1703, 0.4333], ["Ge", "4b", 0.25, 0.2837, 0.9789], ["Se", "4b", 0.25, 0.0985, 0.7939], ["Se", "4b", 0.25, 0.4383, 0.745], ["Se", "8c", 0.0826, 0.2721, 0.1927]], "relaxed_in": "r²SCAN+rVV10", "starting_structure": "a measured one from the Crystallography Open Database"}, "values": {"mean_charges_e": {"Ba": 1.5, "Hg": 0.44, "Ge": 1.05, "Se": -0.75}, "charges_of_unlike_sites_e": {"Se1": -0.69, "Se2": -0.81, "Se3": -0.75}, "mean_basin_volumes_Å3": {"Ba": 27.8, "Hg": 26.0, "Ge": 15.2, "Se": 34.3}}, "ground_state": {"method": "r²SCAN+rVV10", "program": "our DFT code", "energy_above_hull_meV_per_atom": 0, "magnetic_order": "none"}, "run_times": {"this_property": ["Our DFT code, r²SCAN+rVV10 single point with Bader charges (14 atoms, 108 k-points): 22 s on 16 vCPUs (AMD EPYC)."]}}